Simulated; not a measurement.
{"formula": "ZnO", "crystal": "ZnO", "space_group": "P6_3mc", "property": "how much a point defect lowers the lattice thermal conductivity", "of": {"defect": "Cu on Zn's site", "site": "2b (0.3333, 0.6667, -0.0003)", "charge": 1, "unpaired_electrons": 2, "guest's_distance_from_that_site_in_r²SCAN_Å": 0.06, "masses_amu": {"Cu": 63.5, "Zn": 65.4}, "1e20_per_cm3_as_percent_of_the_atoms": 0.12}, "series": ["Defects on Zn's site in ZnO, at a charge of +1, as scatterers of heat", "Cu on Zn's site in ZnO, at each charge, as a scatterer of heat", "Cu on Zn's site in different crystals, at a charge of +1, as a scatterer of heat"], "method": {"programs": "VASP 6.6.1 for the forces, phono3py 4.13 for three-phonon scattering and the Boltzmann equation, FourPhonon 1.3 for four-phonon scattering, and our own scripts for the sum over the three lowest branches, isotope scattering (by Tamura's formula), relaxations, force constants and T-matrix", "steps": ["The defect's spin and starting structure were taken from a separate search of ours in VASP, among several structures. By that search's energies in r²SCAN, set against HSE06's band edges, this is its stable charge for Fermi levels from 0 to 0.95 eV above the valence-band top, in a gap of 2.54 eV.", "It was relaxed in r²SCAN in supercells of 72 and 192 sites, and from r²SCAN's structure in HSE06 and in PBEsol in 72, each at that method's own lattice constants, in a uniform background charge, with its spin held. Since one k-point can distort a defect in the small supercell, r²SCAN relaxed it there with 3 symmetric ones, and the force that one alone then leaves was taken out of the other two methods' relaxations. Its distances and stretching constants are given for the large supercell in r²SCAN, and for the small one in the other two. ", "In each of those, force constants were calculated for the guest and its first neighbours, and for any far-moved or spin-bearing atoms and their neighbours, by moves of ±0.02 Å, with symmetry used for equivalent atoms. In r²SCAN's small supercell that was done for the nearest 18 atoms, out to about the second neighbours, and every method takes the outer ones' part from there. HSE06 and PBEsol take the change from the small supercell to the large one from r²SCAN. Further out, to about 9 Å, the change in the force constants comes from the defect's strain and the pure crystal's third-order constants.", "Each phonon's rate of scattering is the T-matrix's, which holds to all orders for one defect in an endless crystal (after Mingo and others, 2010). It's averaged over the defect's orientations, multiplied by the concentration, and added to the phonon's other rates. A rate that is given for a frequency is a weighted mean over the phonons within about 12% of it, each scaled to it as the fourth power (or within about 20% and as the square, for the pure crystal's). So near a sharp resonance it can be far from the rate at that very frequency. Mass and bonds interfere, so their separate parts don't add up to the whole. A resonance here is a frequency at which one scattering channel's phase shift rises through an odd multiple of π/2, where that channel scatters as strongly as it can. It may be sharp or very broad, and is counted only if the shift goes on by at least 0.1π before it falls back. The shifts are found with the crystal's spectrum smoothed over about 0.2% of its highest frequency, so a resonance that needs a sharper feature of that spectrum, such as a flat band's edge, isn't counted. In 200 tests on coarser grids of frequencies and wavevectors, 96% gave the same result within 3%. In the others the lowest resonance moved by up to 60%, or was found on only one grid.", "The pure crystal was relaxed in each method, at 0 K and with no thermal expansion. HSE06's was relaxed in r²SCAN with the hybrid's change in the forces and stress added, as found in a supercell of 72 atoms.", "Its harmonic force constants come from moving each atom by ±0.02 Å, in r²SCAN in a supercell of 192 atoms. HSE06's and PBEsol's are those, plus the method's own difference from r²SCAN in 72 atoms. Each supercell has one k-point, away from Γ, and a cutoff of 420 eV. The dipoles' long-range part has VASP's Born charges in PBEsol, and the electronic permittivity in r²SCAN from our DFT code. It's multiplied by 1.09 in HSE06 and 0.88 in PBEsol, as fitted to their distant force constants.", "Its third- and fourth-order constants were fitted to the forces in small, randomly shaken supercells, in r²SCAN and in PBEsol. HSE06 has no fit of its own. It takes r²SCAN's, with the third order multiplied by 0.94, the ratio of the two methods' cubic forces in one shaken supercell.", "The conductivity is the lattice's alone, with three-phonon, four-phonon and natural isotope scattering, and is a mean over directions unless one is named. Relaxation times were summed over a mesh of 10,625 wavevectors, except in the three lowest branches, which our own script summed over 6,000 distinct ones that crowd towards Γ. There the three- and four-phonon rates are interpolated, with the three-phonon ones near Γ calculated on meshes two and four times as fine. For longer waves than were calculated, both are taken to fall as the square of the frequency. What the full solution of the Boltzmann equation adds to the relaxation times' result was taken from a mesh of 2,025 wavevectors, and the tunnelling between branches was added."], "known_error": "This method missed our pass mark against measurements at 300 K. For 11 impurities that give few free carriers, r²SCAN's added thermal resistivity is typically off by a factor of 1.6, either way, where the mark was 1.5. The worst three are off by 2.5 to 3, and the conductivity itself typically by 22%. Of 21 pairs of their samples that differ clearly, 15 are in the right order. A twelfth impurity gave no result. No oxide is in that check. It's much worse for dopants that give free carriers. For five in Si, 3C-SiC and GaN, the measured added resistivity is typically four times r²SCAN's, and can be far more, probably because the carriers' own scattering is left out. So these values aren't those of a crystal with that many free carriers. The change in the force constants is cut off beyond the nearest atoms, in every method alike. Against r²SCAN's own forces for a frozen sound wave, on ten dopants, that put the bonds' part of the scattering off by about 10% in the middle of the acoustic band, and by a typical factor of 1.5 (2.7 at worst) at the lowest frequencies tested, either way. Against published calculations of 12 defects, r²SCAN's added resistivity is within 40% for nine. For three shallow dopants it's about two to four times smaller than theirs, which we haven't explained."}, "results": {"r²SCAN": {"mean_conductivity_at_300_K_without_free_carriers_W_per_m_K": {"pure": 45.6, "1e17 per cm³": 45.6, "1e18 per cm³": 45.5, "1e19 per cm³": 44.4, "1e20 per cm³": 36.9, "1e21 per cm³": 18.2}, "defects_per_cm3_that_lower_it_by": {"a tenth": 4.4e+19, "half": 5.8e+20}, "with_1e20_defects_per_cm3": {"fall_at_300_K_percent": 19, "added_thermal_resistivity_at_300_K_m_K_per_kW": 5.2, "conductivity_at_300_K_with_part_of_the_scattering_W_per_m_K": {"the change of mass alone": 45.6, "the change of the bonds alone": 36.9}, "other_conductivities_W_per_m_K": {"across c, at 300 K": {"pure": 44.1, "with_defects": 35.0}, "along c, at 300 K": {"pure": 48.6, "with_defects": 40.7}, "at 200 K": {"pure": 77.9, "with_defects": 56.2}, "at 400 K": {"pure": 31.5, "with_defects": 27.1}, "at 600 K": {"pure": 18.9, "with_defects": 17.2}, "with boundaries that limit free paths to 20 nm, at 300 K": {"pure": 11.0, "with_defects": 10.1}, "with boundaries that limit free paths to 100 nm, at 300 K": {"pure": 22.2, "with_defects": 18.9}, "with boundaries that limit free paths to 1000 nm, at 300 K": {"pure": 36.3, "with_defects": 29.3}}, "below_which_half_of_the_heat_is_carried_by_relaxation_times_at_300_K": {"frequency_THz": {"pure": 2.4}, "free_path_nm": {"pure": 98}}, "mean_scattering_rates_of_phonons_at_300_K_per_ns": {"1.5 THz": {"by_the_defects": 3.0, "by_their_mass_alone": 0.00079, "by_their_bonds_alone": 3.0, "in_the_pure_crystal": 14}, "2 THz": {"by_the_defects": 11, "by_their_mass_alone": 0.0029, "by_their_bonds_alone": 11, "in_the_pure_crystal": 22}, "3 THz": {"by_the_defects": 26, "by_their_mass_alone": 0.042, "by_their_bonds_alone": 26, "in_the_pure_crystal": 72}, "4 THz": {"by_the_defects": 20, "by_their_mass_alone": 0.064, "by_their_bonds_alone": 20, "in_the_pure_crystal": 120}}}, "lowest_resonance": "none up to 5.8 THz, below which over 90% of the pure crystal's heat is carried", "the_guest's_neighbours": [{"to": "3 O", "distance_Å": 1.93, "stretching_constant_eV_per_Å2": 6.1}, {"to": "1 O", "distance_Å": 1.94, "stretching_constant_eV_per_Å2": 5.0}], "Zn's_neighbours_in_the_pure_crystal": [{"to": "3 O", "distance_Å": 1.97, "stretching_constant_eV_per_Å2": 6.0}, {"to": "1 O", "distance_Å": 1.98, "stretching_constant_eV_per_Å2": 5.6}], "principal_stiffnesses_against_moving_that_atom_alone_eV_per_Å2": {"Cu": [9.5, 11.4, 13.0], "Zn in the pure crystal": [10.8, 11.5, 11.5]}}, "HSE06": {"no_result": "In r²SCAN, its distortion in the large supercell is much like that in the small one, but turned or mirrored. So the force constants that HSE06 takes from r²SCAN don't fit its own, and no values are given."}, "PBEsol": {"no_result": "In r²SCAN, its distortion in the large supercell is much like that in the small one, but turned or mirrored. So the force constants that PBEsol takes from r²SCAN don't fit its own, and no values are given."}}, "agreement": "Fewer than two methods gave a result, so there's nothing to compare.", "structure": {"host": {"cell_in_Å": {"r²SCAN": {"a": 3.241, "c": 5.22}, "HSE06": {"a": 3.255, "c": 5.244}, "PBEsol": {"a": 3.236, "c": 5.225}}, "sites_in_r²SCAN": [["Zn", "2b", 0.3333, 0.6667, -0.0003], ["O", "2b", 0.3333, 0.6667, 0.3793]], "starting_structure": "a measured one from the Crystallography Open Database"}, "the_guest's_place_in_r²SCAN_as_fractions_of_the_cell": [0.353, 0.676, 0.993], "nearby_atoms_in_r²SCAN_in_Å_from_the_guest_with_x_along_a_and_y_in_the_plane_of_a_and_b": [["Cu", 0.0, 0.0, 0.0], ["O", -0.04, -0.02, 1.92], ["O", 1.55, -0.99, -0.57], ["O", -0.08, 1.84, -0.56], ["O", -1.61, -0.93, -0.57], ["Zn", -0.06, 1.85, -2.58], ["Zn", 1.58, -0.98, -2.58], ["O", -0.04, -0.02, -3.18], ["Zn", 3.2, -0.04, 0.04], ["Zn", 1.57, 2.79, 0.04], ["Zn", -1.66, -0.96, -2.58], ["Zn", 1.58, -0.97, 2.64], ["Zn", -0.06, 1.86, 2.64], ["Zn", -1.67, -0.96, 2.63], ["Zn", -1.7, 2.81, 0.04], ["Zn", 1.58, -2.88, 0.04], ["Zn", -3.28, -0.01, 0.04], ["Zn", -1.65, -2.84, 0.03]]}, "notes": {"on all the methods": ["These values are for this defect alone, spread at random, with no clusters or precipitates. The higher concentrations may be far more than the crystal can dissolve.", "A charged defect comes with free carriers or with other defects that balance its charge, and their own scattering is left out, as is any heat that carriers conduct. For a shallow dopant, the free carriers can scatter more than the dopant does.", "The charge's pull on the ions is included only within the supercell. In 16 tests in r²SCAN, carrying it on to 11 Å by Coulomb's law typically raised the added resistivity by about 10% (from −4 to +21%), so it's probably a little low here, unless other charges screen that pull. The rates at the lowest frequencies typically rose by half, and at most nearly threefold, while some others fell. In 56 more tests it moved the lowest resonance by over 10% in about a tenth, and at most by a factor of two.", "Scattering by the defect's spin, or by its hopping between equivalent distortions, is left out.", "In r²SCAN the defect has less symmetry in the small supercell than in the large one. So where HSE06 and PBEsol split neighbours or stiffnesses that are alike in r²SCAN, that's probably their small supercell's doing.", "Spin–orbit coupling is left out.", "In r²SCAN, the added resistivity at 1e20 per cm³ changes by 3.5% without the finest mesh of wavevectors, by relaxation times, and by 27% if the second neighbours' own force constants come from the strain alone. So the change in the bonds reaches far, and some of it probably lies beyond the atoms that were moved.", "In the small supercell, one k-point leaves a force of up to 0.22 eV/Å in r²SCAN on the structure that was relaxed with several. So the defect feels its periodic images strongly there, and the other methods' differences from r²SCAN are less sure.", "The pure crystal's own force constants and scattering rates were calculated once beforehand, in 715 core-hours, which the runs below leave out.", "VASP prints its BRMIX warning once in a charged cell's first, rough run, since that starts from neutral atoms' density. That one is harmless."], "on r²SCAN": ["Its highest filled level lies only 0.18 eV below the lowest empty one of that spin. The force constants are sensitive to that gap, and phonons may also scatter by exciting the electrons, which is left out."]}, "run_times": ["r²SCAN relaxation in VASP, 5 runs (72 to 192 atoms): 1,751 to 13,825 s each on 32 vCPUs (AMD EPYC, Intel Xeon).", "r²SCAN relaxation in VASP (72 atoms): 2,030 s on 16 vCPUs (Intel Xeon).", "r²SCAN force constants in VASP, 18 runs (72 atoms): 1,571 to 4,359 s each on 16 vCPUs (AMD EPYC, Intel Xeon).", "the change in the force constants, and the supercell's stability, 8 runs: 1 to 3 s each on 4 vCPUs (AMD EPYC, Intel Xeon).", "r²SCAN force constants in VASP, 4 runs (192 atoms): 12,738 to 19,389 s each on 32 vCPUs (AMD EPYC, Intel Xeon).", "the T-matrix, and the Boltzmann equation in phono3py, 3 runs: 171 to 266 s each on 16 vCPUs (AMD EPYC, Intel Xeon).", "the scattering's phase shifts, for any resonances, 3 runs: 69 to 77 s each on 16 vCPUs (Intel Xeon).", "HSE06 relaxation in VASP, 3 runs (72 atoms): 2,788 to 5,930 s each on 32 vCPUs (AMD EPYC).", "HSE06 single point, with the orbitals' phases, in VASP (72 atoms): 2,051 s on 32 vCPUs (Intel Xeon).", "HSE06 force constants in VASP, 5 runs (72 atoms): 8,317 to 11,501 s each on 32 vCPUs (AMD EPYC, Intel Xeon).", "PBEsol relaxation in VASP (72 atoms): 1,310 s on 16 vCPUs (AMD EPYC).", "PBEsol force constants in VASP, 2 runs (72 atoms): 998 to 4,864 s each on 16 vCPUs (AMD EPYC)."]}